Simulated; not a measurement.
{"reaction": "AgI → Ag + I", "what": "Loss of I from silver monoiodide as a radical, in the gas", "about": "Each species is calculated as one uncharged molecule in vacuum, in its lowest form found, whatever its form in a real solid, liquid or vapour. Molecules are chosen to fill series, and some have never been made.", "series": ["Loss of I from MI as a radical, in the gas", "Loss of X from AgX as a radical, in the gas"], "method": {"program": "The DFT code, in Gaussian basis sets, with all electrons and scalar relativity (X2C).", "structures": "Shapes, conformers and spins were searched with the learned potential OrbMol-v2. The lowest few of each spin were then relaxed in PBE0-D3(BJ), which also gave the harmonic vibrations. That used x2c-TZVPPall on C and H, and the energies' basis on other atoms.", "energies": "Single points on those structures, each with a search for lower electronic states, in x2c-TZVPPall (quadruple zeta from K on) with added diffuse functions, and with no counterpoise correction. Open shells are unrestricted, and so is a singlet where that lowers it. Each species has the spin that is lowest in ωB97M-V, which is the main method. ωB97M(2) is a double hybrid. Its second-order term can fail badly for a partly filled d shell, above all in the first row.", "CCSD(T)": "On restricted Hartree–Fock orbitals, in x2c-TZVPPall, plus MP2's change on going to x2c-QZVPPall with added diffuse functions. Hf to Hg instead have cc-pwCVTZ-PP and cc-pwCVQZ-PP, with core potentials. The valence is correlated, with any shells just under it, and the rest is frozen. It isn't extrapolated to a complete basis.", "thermal_terms": "An ideal gas at 1 bar, of rigid rotors with PBE0-D3(BJ)'s unscaled harmonic vibrations. The entropy of modes under about 100 cm⁻¹ is damped by Grimme's formula. Only one conformer counts, so entropies and free energies of floppy molecules are rough. All the methods share these terms, and the spin–orbit shift.", "charges_and_bond_orders": "Intrinsic charges and spin populations come from the DFT code's own form of intrinsic atomic orbitals, and bond orders are Wiberg–Mayer indices in similar orbitals.", "spin_orbit_coupling": "Its shift is that of self-consistent two-component PBE0, in a triple-zeta basis with spin–orbit core potentials on heavy atoms. A light degenerate radical has its first-order lowering instead, and a free F, Cl or Br atom has its hydride's shift plus that lowering (an atom's from the DFT code's built-in PBE atom)."}, "check_against_measurements": "On 30 measured transition metals' bond enthalpies (nearly all to F, Cl or methyl, and none of them to Zr or Hf), ωB97M-V is off by a mean of 18 kJ/mol (4.8%), and passes the marks that were set beforehand. Its changes between like molecules are 23% off, and 47 of the 49 clear ones have the right sign. The other methods' mean errors are PBE0-D3(BJ) 3.7%, r²SCAN-D4 6.2%, ωB97M(2) 5.3%, CCSD(T) 3.8% on 25. CCSD(T)'s leaves out 1 case with a free Cu atom or opposed spins, withheld by a rule made after this check showed that such values can be far off.", "check_of_the_search": "Of 139 random reactions that were searched again, with 2.5 times the effort and other random starts, 0 of 263 species and 2 of 32 saddles came out over 4 kJ/mol lower. The largest fall in a barrier was 41 kJ/mol (13%). The reaction enthalpies moved by a mean of 0.1 kJ/mol (0.04%). That leaves out 1 whose repeat hadn't ended.", "products_less_reactants": {"enthalpy_at_298_K_kJ_per_mol": {"ωB97M-V": 236.2, "PBE0-D3(BJ)": 230.3, "r²SCAN-D4": 233.5, "ωB97M(2)": 237.4, "CCSD(T)": 231.0}, "agreement": "The 5 values agree on its sign. They span 7 kJ/mol, or 3% of ωB97M-V's.", "its_parts_kJ_per_mol": {"ωB97M-V electronic energy": 265.4, "spin–orbit shift": -30.2, "PBE0-D3(BJ) zero-point energy": -1.2, "heating to 298 K": 2.3}, "PBE0-D3(BJ)_entropy_at_298_K_J_per_mol_K": 89, "ωB97M-V_Gibbs_energy_at_1_bar_kJ_per_mol": {"298 K": 210, "500 K": 191, "700 K": 173}, "D3(BJ)_dispersion's_part_of_PBE0's_value_kJ_per_mol": 4.2}, "the_broken_bond_in_PBE0-D3(BJ)": {"ligand": "I", "distances_Å": {"Ag–I": 2.561}, "bond_order": 0.81, "relaxed_force_constant_N_per_m": 139, "ligand's_intrinsic_charge_e": -0.5, "ligand's_Bader_charge_e": -0.39, "electronic_energy_to_part_the_unrelaxed_fragments_kJ_per_mol": 258, "their_relaxation_afterwards_kJ_per_mol": {"the rest": 0, "the ligand": 0}}, "ceilings_on_the_rate": {"method": "A rough ceiling, as no path was searched: the equilibrium constant, times the rate at which the two products would rejoin if every collision of hard spheres 5 Å across did so, and at most kT/h. A barrier to rejoining, a change of spin or the need to line up makes the real rate lower, perhaps by powers of ten. It's the forward rate alone, in the high-pressure limit, so a small molecule at a reactor's pressure can be far slower, and a surface far faster. The rates aren't checked against measurements, and an error of 10 kJ/mol changes one 8-fold at 300 °C. The methods share their entropies, whose error can be tenfold too, and isn't in the spread.", "200 °C": {"log10_of_the_rate_per_s": {"ωB97M-V": -11.7, "PBE0-D3(BJ)": -11.0, "r²SCAN-D4": -11.4, "ωB97M(2)": -11.8, "CCSD(T)": -11.1}, "spread_across_methods_in_powers_of_ten": 0.8, "in_ωB97M-V": {"set_by": "the products' parting", "ΔH_kJ_per_mol": 237, "log10_of_the_prefactor_of_exp(−ΔH/RT)_per_s": 14.5}}, "300 °C": {"log10_of_the_rate_per_s": {"ωB97M-V": -7.2, "PBE0-D3(BJ)": -6.6, "r²SCAN-D4": -6.9, "ωB97M(2)": -7.3, "CCSD(T)": -6.7}, "spread_across_methods_in_powers_of_ten": 0.6, "in_ωB97M-V": {"set_by": "the products' parting", "ΔH_kJ_per_mol": 237, "log10_of_the_prefactor_of_exp(−ΔH/RT)_per_s": 14.5}}, "400 °C": {"log10_of_the_rate_per_s": {"ωB97M-V": -4.0, "PBE0-D3(BJ)": -3.5, "r²SCAN-D4": -3.8, "ωB97M(2)": -4.1, "CCSD(T)": -3.6}, "spread_across_methods_in_powers_of_ten": 0.6, "in_ωB97M-V": {"set_by": "the products' parting", "ΔH_kJ_per_mol": 238, "log10_of_the_prefactor_of_exp(−ΔH/RT)_per_s": 14.5}}}, "species": [{"species": "AgI", "name": "silver monoiodide", "formula": "AgI", "spin": "singlet", "spins_tried": ["singlet", "triplet"], "starts_relaxed": {"by the learned potential": 14, "by DFT, until clearly higher": 2}, "in_PBE0-D3(BJ)": {"bonds_to_the_centre": [{"ligand": "I", "count": 1, "distances_Å": {"Ag–I": 2.561}, "bond_order": 0.81, "relaxed_force_constant_N_per_m": 139, "ligand's_intrinsic_charge_e": -0.5}], "centre's_charge_e": {"intrinsic": 0.5, "Bader": 0.39}, "dipole_moment_D": 5.06, "highest_filled_level_eV": -6.82, "orbital_gap_eV": 3.76, "zero_point_energy_kJ_per_mol": 1.2, "entropy_at_298_K_J_per_mol_K": 264, "strongest_harmonic_infrared_bands_[cm⁻¹,km/mol]": [[201, 5]], "atoms_Å": "Ag 0.000 0.000 0.000; I 0.083 0.956 2.374"}}, {"species": "Ag", "name": "silver atom", "formula": "Ag", "spin": "doublet", "⟨S²⟩_in_ωB97M-V": 0.75, "in_PBE0-D3(BJ)": {"centre's_intrinsic_spin_population": 1.0, "dipole_moment_D": 0.0, "highest_filled_level_eV": -5.29, "orbital_gap_eV": 2.48, "zero_point_energy_kJ_per_mol": 0.0, "entropy_at_298_K_J_per_mol_K": 173, "atoms_Å": "Ag 0.000 0.000 0.000"}}, {"species": "I", "name": "iodine atom", "formula": "I", "smiles": "[I]", "spin": "doublet", "⟨S²⟩_in_ωB97M-V": 0.753}], "run_times": ["search over shapes, conformers and spins, with the learned potential OrbMol-v2 (2 atoms): 9 s on 4 vCPUs (AMD EPYC).", "PBE0-D3(BJ) relaxations and vibrations, in the DFT code, 3 runs (1 to 2 atoms): 6 to 122 s each on 4 vCPUs (AMD EPYC).", "single points in four functionals, with PBE0's charges and bond orders, in the DFT code, 3 runs (1 to 2 atoms): 7 to 118 s each on 4 vCPUs (AMD EPYC).", "PBE0 single points without and with spin–orbit coupling, in the DFT code, 3 runs (1 to 2 atoms): 4 to 8 s each on 4 vCPUs (AMD EPYC).", "CCSD(T) in a triple-zeta basis, and MP2 in a quadruple-zeta one, in the DFT code (2 atoms): 7 s on 8 vCPUs (AMD EPYC).", "CCSD(T) in a triple-zeta basis, and MP2 in a quadruple-zeta one, in the DFT code, 2 runs (1 atoms): 5 to 6 s each on 4 vCPUs (AMD EPYC).", "PBE0-D3(BJ) single points of the two unrelaxed fragments, in the DFT code (1 atoms): 8 s on 4 vCPUs (AMD EPYC)."]}